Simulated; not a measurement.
{"formula": "SrTh(PO4)2", "space_group": "C2", "property": "effective masses", "method": {"name": "r²SCAN without spin–orbit coupling or phonons, as the bare bands' conductivity masses, averaged over each edge's carriers at 300 K", "program": "The DFT code and BoltzTraP2 26.3.1"}, "notes": ["A carrier's mass is the harmonic mean over directions.", "The distance to the next band is the least at one k-point, among the states within 0.1 eV of the edge.", "Values are capped at 50 mₑ. A heavier mass is only rough, and the interpolation's noise can make it far too light.", "In reality an actinide's 5f bands are much changed by spin–orbit coupling and by correlation, which are left out, so the figures for any edge that is made of them are only a rough guide.", "Coordinates of k are in the reciprocal axes of the conventional cell.", "The remaining notes are on the crystal's structure and ground state.", "The gap in r²SCAN is typically 20 to 30% too narrow, by our tests."], "caution": "Some of these results are doubtful; see the notes after them.", "values": {"electron_mass_mₑ": 17, "electron_masses_by_direction_mₑ": {"along b": 7.5, "along a": 26, "normal to the ab plane": "over 50"}, "electron_density_of_states_mass_mₑ": 22, "effective_density_of_conduction_states_at_300_K_per_cm3": 2.7e+21, "conduction_bottom_at": "near k = (0.07, 0.37, −0.32)", "distance_to_the_next_conduction_band_eV": 0.01, "hole_mass_mₑ": 2.8, "hole_masses_by_direction_mₑ": {"along b": 2.1, "at 2° from [10−1]": 2.2, "at 6° from [101]": 7.4}, "hole_density_of_states_mass_mₑ": 3.0, "effective_density_of_valence_states_at_300_K_per_cm3": 1.3e+20, "valence_top_at": "zone-boundary point k = (1, 0, 0)", "distance_to_the_next_valence_band_eV": 0.18}, "structure": {"cell": {"a": 7.742, "b": 5.134, "c": 8.313, "beta": 91.01}, "sites": [["Sr", "2a", 0, 0, 0], ["Th", "2b", 0, 0.0127, 0.5], ["P", "4c", 0.1089, 0.451, 0.2561], ["O", "4c", 0.0515, 0.2715, 0.7323], ["O", "4c", 0.0594, 0.7394, 0.2776], ["O", "4c", 0.1963, 0.4005, 0.0986], ["O", "4c", 0.2165, 0.3645, 0.4095]], "relaxed_in": "r²SCAN", "starting_structure": "a calculated one from the Open Quantum Materials Database"}, "ground_state": {"method": "r²SCAN", "program": "dft", "energy_above_hull_meV_per_atom": 0, "magnetic_order": "none"}, "notes_on_the_results": {"notes": ["Electrons, whose edge lies at a point near k = (0.07, 0.37, −0.32): 7.55 mₑ along b, 25.8 along a and 470 normal to the ab plane, with a harmonic mean of 17.3. Their density-of-states mass, with all bands and valleys, is 22.4 mₑ. At the edge's own wavevector, the next band lies 0.07 eV higher. Among the states within 0.1 eV of the edge, that vertical distance falls to about 0.01 eV.", "HSE06 puts the conduction bottom at Γ, so the electrons' masses may differ from these."], "on_the_method": {"known_error": "We have no test on bands as narrow as its electrons', whose masses depend strongly on the functional, and whose real carriers often hop as small polarons."}}, "run_times": {"this_property": ["r²SCAN single point with band energies, 3 runs (12 atoms, 64 k-points): from 6 s (bands at 5 k-points) to 24 s (bands at 95 k-points) on 4 vCPUs, summing to 39 s.", "r²SCAN single point with band energies, 3 runs (12 atoms, 64 k-points): from 23 s (bands at 320 k-points) to 37 s (bands at 291 k-points) on 16 vCPUs (Intel Xeon), summing to 86 s.", "BoltzTraP2, band interpolation and Boltzmann transport (12 atoms, 9 bands, 351 irreducible k-points): 9 s on 4 vCPUs (AMD EPYC).", "Together these used 26 vCPU-minutes."]}}